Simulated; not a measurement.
{"formula": "MnAu6Sn", "space_group": "P4/mmm", "property": "electric field gradients and quadrupole couplings", "method": {"name": "r²SCAN", "program": "dft", "known_error": "These runs use the DFT code's usual PAW data, as the ground state did."}, "notes": ["The gradients are for atoms at rest. Vzz is the tensor's principal value of largest size. A coupling is the size of eQVzz/h, for the isotope's tabulated quadrupole moment Q (Stone, IAEA, INDC(NDS)-0833, 2021). A site's number counts its element's sites in the structure's order.", "Spin–orbit coupling is left out, which can move the gradients at and beside Au and Sn. In our tests it moved some heavy elements' by next to nothing, and Bi's in Bi₂Se₃ by over half.", "The gradients are those of the magnetic state, whose order, uneven filling of the orbitals or slight distortion can give a site a gradient or an asymmetry that the structure's symmetry forbids. Where it makes a site's atoms differ, the largest is given. An NQR line leaves out the hyperfine field of that order, which would split it.", "The remaining notes are on the crystal's structure and ground state.", "r²SCAN can give a metal moments that are too large, or that the real one lacks, and can choose the wrong order."], "caution": "Some of these results are doubtful; see the notes after them.", "values": {"sites": {"Mn": {"Vzz_1e21_V_per_m2": null}, "Au1": {"Vzz_1e21_V_per_m2": -6.67, "asymmetry": 0.06, "Vzz_axis": "along c", "isotope": "197Au", "quadrupole_coupling_size_MHz": 88.3, "highest_NQR_line_MHz": 44.2}, "Au2": {"Vzz_1e21_V_per_m2": -6.39, "asymmetry": 0.01, "Vzz_axis": "along c", "isotope": "197Au", "quadrupole_coupling_size_MHz": 84.5, "highest_NQR_line_MHz": 42.2}, "Au3": {"Vzz_1e21_V_per_m2": -7.57, "asymmetry": 0.18, "Vzz_axis": "at right angles to c", "isotope": "197Au", "quadrupole_coupling_size_MHz": 100, "highest_NQR_line_MHz": 50.3}, "Sn": {"Vzz_1e21_V_per_m2": null}}}, "structure": {"cell": {"a": 4.128, "c": 8.482}, "sites": [["Mn", "1a", 0, 0, 0], ["Au", "1c", 0.5, 0.5, 0], ["Au", "1d", 0.5, 0.5, 0.5], ["Au", "4i", 0, 0.5, 0.2349], ["Sn", "1b", 0, 0, 0.5]], "relaxed_in": "r²SCAN", "starting_structure": "a calculated one from the Alexandria database"}, "ground_state": {"method": "r²SCAN", "program": "dft", "energy_above_hull_meV_per_atom": 77, "magnetic_order": "antiferromagnetic"}, "notes_on_the_results": {"notes": ["In 10²¹ V/m², Vzz comes out as −0.26 (asymmetry 0.07) at Mn and +3.11 (asymmetry 0.19) at Sn. That isn't given as a value, since it changes much with the k-points.", "At Au1, a coarser mesh of k-points changes the gradient by 8%.", "At Au2, a coarser mesh of k-points changes the gradient by 9%.", "By Löwdin's projections in the DFT code, Au1's d orbitals hold 9.74 electrons, and dxy + dx²−y² − (dxz + dyz)/2 − dz² is 0.00, with z along the axis of Vzz; Au2's d orbitals hold 9.72 electrons, and dxy + dx²−y² − (dxz + dyz)/2 − dz² is −0.07, with z along the axis of Vzz; Au3's d orbitals hold 9.74 electrons, and dxy + dx²−y² − (dxz + dyz)/2 − dz² is −0.02, with z along the axis of Vzz. These counts move charge from anions to cations, so they compare only between sites with like neighbours, and to about 0.03 electron. A positive imbalance makes Vzz more positive, but uneven p orbitals, which aren't counted, often outweigh it.", "The gradient at Au1, Au2 and Au3 is less sure than the known error says. Those of linear gold(I) were 11 to 38% too small, and those of square-planar gold(III) up to 1.9 mm/s off, most of all where the measured one is near zero."]}, "run_times": {"this_property": ["r²SCAN single point with electric field gradients (16 atoms, 660 k-points, spin-polarised): 3.1 min on 16 vCPUs (Intel Xeon).", "r²SCAN single point with electric field gradients on a coarser k-mesh as a check (16 atoms, 300 k-points, spin-polarised): 52 s on 16 vCPUs (Intel Xeon).", "r²SCAN single point (16 atoms, 288 k-points, spin-polarised): 97 s on 16 vCPUs (Intel Xeon).", "Together these used 89 vCPU-minutes."]}}